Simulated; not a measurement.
{"series": "ZrO2 with 1 La on cation sites and 1 X on cation sites, in a cell of 32 formula units, stress-free", "what_changes": "the element X", "about": "These values are gathered from the members' own records, and the series may have further members that aren't given here. A pair of members is compared in the methods that have both. The methods disagree on it if two put it in opposite orders, each by more than any stated margin, and it's otherwise too close to tell if one is within that margin. Signs are counted likewise. A percentage is null where the mean size is within the margin. Agreement between methods doesn't show that they're right.", "quantities": [{"quantity": "the monoclinic (P2₁/c) phase's energy over the polar phase's, in meV per formula unit", "methods_and_checks": ["DFT, from structures that the learned potential PET-MAD proposed. Each semilocal functional has its own relaxations, and any other method is a single point on those of r²SCAN+rVV10. The nearest checks against measurements follow, for r²SCAN+rVV10. The tetragonal phase's energy over the monoclinic's at 0 K, against the heats of that change in hot HfO2 and ZrO2: 28% too high on 2 values (mark 30%); the change is 98% off. This missed our marks. Whether the dopants with which one lab found a high remanent polarisation (Y, La, Sr, Ba, Nd, Sm and Er) favour polar over monoclinic HfO2, at 6.25%, more than those with a low one (Al, Ga, In, Mg, Co and Ni): 42 of 42 pairs go the right way. This met our marks. The order within either group wasn't tested. Which way HfO2's phases move with more Y, Sr, Ba, Mg or Ce, against experiment: 5 of 6 go the right way. This met our marks. The wrong one is Mg's."], "members": [{"member": "Nb", "r²SCAN+rVV10": -25.3, "r²SCAN": -40.2, "PBEsol": -43.4, "LDA": -30.8, "HSE06": -50.6}, {"member": "Ta", "r²SCAN+rVV10": -25.8, "r²SCAN": -40.8, "PBEsol": -43.8, "LDA": -31.0, "HSE06": -51.3}, {"member": "V", "r²SCAN+rVV10": -18.6, "r²SCAN": -34.1, "PBEsol": -37.9, "LDA": -27.8, "HSE06": -48.0}], "agreement": {"margin": 2.0, "all methods": {"on_each_member's_sign": {"agree": 3, "disagree": 0}, "on_each_pair's_order": {"agree": 2, "disagree": 0, "too_close_to_tell": 1}}, "r²SCAN against r²SCAN+rVV10": {"on_each_member's_sign": {"agree": 3, "disagree": 0}, "on_each_pair's_order": {"agree": 2, "disagree": 0, "too_close_to_tell": 1}, "mean_difference": -15.1, "mean_absolute_difference_as_percent_of_the_mean_size": 65.1, "mean_absolute_difference_in_changes_between_members_as_percent_of_their_mean_size": 8.3}, "PBEsol against r²SCAN+rVV10": {"on_each_member's_sign": {"agree": 3, "disagree": 0}, "on_each_pair's_order": {"agree": 2, "disagree": 0, "too_close_to_tell": 1}, "mean_difference": -18.5, "mean_absolute_difference_as_percent_of_the_mean_size": 79.5, "mean_absolute_difference_in_changes_between_members_as_percent_of_their_mean_size": 18.1}, "LDA against r²SCAN+rVV10": {"on_each_member's_sign": {"agree": 3, "disagree": 0}, "on_each_pair's_order": {"agree": 2, "disagree": 0, "too_close_to_tell": 1}, "mean_difference": -6.63, "mean_absolute_difference_as_percent_of_the_mean_size": 28.6, "mean_absolute_difference_in_changes_between_members_as_percent_of_their_mean_size": 55.6}, "HSE06 against r²SCAN+rVV10": {"on_each_member's_sign": {"agree": 3, "disagree": 0}, "on_each_pair's_order": {"agree": 2, "disagree": 0, "too_close_to_tell": 1}, "mean_difference": -26.7, "mean_absolute_difference_as_percent_of_the_mean_size": 115.1, "mean_absolute_difference_in_changes_between_members_as_percent_of_their_mean_size": 56.9}}}, {"quantity": "the tetragonal (P4₂/nmc) phase's energy over the polar phase's, in meV per formula unit", "methods_and_checks": ["DFT, from structures that the learned potential PET-MAD proposed. Each semilocal functional has its own relaxations, and any other method is a single point on those of r²SCAN+rVV10. The nearest checks against measurements follow, for r²SCAN+rVV10. The tetragonal phase's energy over the monoclinic's at 0 K, against the heats of that change in hot HfO2 and ZrO2: 28% too high on 2 values (mark 30%); the change is 98% off. This missed our marks. Whether the dopants with which one lab found a high remanent polarisation (Y, La, Sr, Ba, Nd, Sm and Er) favour polar over monoclinic HfO2, at 6.25%, more than those with a low one (Al, Ga, In, Mg, Co and Ni): 42 of 42 pairs go the right way. This met our marks. The order within either group wasn't tested. Which way HfO2's phases move with more Y, Sr, Ba, Mg or Ce, against experiment: 5 of 6 go the right way. This met our marks. The wrong one is Mg's."], "members": [{"member": "Nb", "r²SCAN+rVV10": 19.0, "r²SCAN": 21.9, "PBEsol": 18.7, "LDA": 4.6, "HSE06": 23.3}, {"member": "Ta", "r²SCAN+rVV10": 23.1, "r²SCAN": 25.7, "PBEsol": 22.4, "LDA": 7.8, "HSE06": 28.0}, {"member": "V", "r²SCAN+rVV10": -9.3, "r²SCAN": -4.5, "PBEsol": -7.6, "LDA": -23.5, "HSE06": -4.7}], "agreement": {"margin": 2.0, "all methods": {"on_each_member's_sign": {"agree": 3, "disagree": 0}, "on_each_pair's_order": {"agree": 3, "disagree": 0}}, "r²SCAN against r²SCAN+rVV10": {"on_each_member's_sign": {"agree": 3, "disagree": 0}, "on_each_pair's_order": {"agree": 3, "disagree": 0}, "mean_difference": 3.43, "mean_absolute_difference_as_percent_of_the_mean_size": 20.0, "mean_absolute_difference_in_changes_between_members_as_percent_of_their_mean_size": 6.8}, "PBEsol against r²SCAN+rVV10": {"on_each_member's_sign": {"agree": 3, "disagree": 0}, "on_each_pair's_order": {"agree": 3, "disagree": 0}, "mean_difference": 0.233, "mean_absolute_difference_as_percent_of_the_mean_size": 5.3, "mean_absolute_difference_in_changes_between_members_as_percent_of_their_mean_size": 7.4}, "LDA against r²SCAN+rVV10": {"on_each_member's_sign": {"agree": 3, "disagree": 0}, "on_each_pair's_order": {"agree": 3, "disagree": 0}, "mean_difference": -14.6, "mean_absolute_difference_as_percent_of_the_mean_size": 85.4, "mean_absolute_difference_in_changes_between_members_as_percent_of_their_mean_size": 3.4}, "HSE06 against r²SCAN+rVV10": {"on_each_member's_sign": {"agree": 3, "disagree": 0}, "on_each_pair's_order": {"agree": 3, "disagree": 0}, "mean_difference": 4.6, "mean_absolute_difference_as_percent_of_the_mean_size": 26.8, "mean_absolute_difference_in_changes_between_members_as_percent_of_their_mean_size": 1.9}}}, {"quantity": "the polar phase's gap, in eV", "methods_and_checks": ["DFT, from structures that the learned potential PET-MAD proposed. Each semilocal functional has its own relaxations, and any other method is a single point on those of r²SCAN+rVV10. The gap counts a defect's level. The nearest checks against measurements follow. The HSE06 gap, against a film of Hf0.5Zr0.5O2: 6% too high on 1 value (mark 10%). This met our marks."], "members": [{"member": "Nb", "r²SCAN+rVV10": 3.55, "r²SCAN": 3.57, "PBEsol": 3.13, "LDA": 3.13, "HSE06": 4.64}, {"member": "Ta", "r²SCAN+rVV10": 4.11, "r²SCAN": 4.13, "PBEsol": 3.61, "LDA": 3.6, "HSE06": 5.23}, {"member": "V", "r²SCAN+rVV10": 2.06, "r²SCAN": 2.16, "PBEsol": 1.77, "LDA": 1.66, "HSE06": 3.23}], "agreement": {"margin": 0.03, "all methods": {"on_each_member's_sign": {"agree": 3, "disagree": 0}, "on_each_pair's_order": {"agree": 3, "disagree": 0}}, "r²SCAN against r²SCAN+rVV10": {"on_each_member's_sign": {"agree": 3, "disagree": 0}, "on_each_pair's_order": {"agree": 3, "disagree": 0}, "mean_difference": 0.0467, "mean_absolute_difference_as_percent_of_the_mean_size": 1.4, "mean_absolute_difference_in_changes_between_members_as_percent_of_their_mean_size": 3.9}, "PBEsol against r²SCAN+rVV10": {"on_each_member's_sign": {"agree": 3, "disagree": 0}, "on_each_pair's_order": {"agree": 3, "disagree": 0}, "mean_difference": -0.403, "mean_absolute_difference_as_percent_of_the_mean_size": 12.4, "mean_absolute_difference_in_changes_between_members_as_percent_of_their_mean_size": 10.2}, "LDA against r²SCAN+rVV10": {"on_each_member's_sign": {"agree": 3, "disagree": 0}, "on_each_pair's_order": {"agree": 3, "disagree": 0}, "mean_difference": -0.443, "mean_absolute_difference_as_percent_of_the_mean_size": 13.7, "mean_absolute_difference_in_changes_between_members_as_percent_of_their_mean_size": 5.4}, "HSE06 against r²SCAN+rVV10": {"on_each_member's_sign": {"agree": 3, "disagree": 0}, "on_each_pair's_order": {"agree": 3, "disagree": 0}, "mean_difference": 1.13, "mean_absolute_difference_as_percent_of_the_mean_size": 34.8, "mean_absolute_difference_in_changes_between_members_as_percent_of_their_mean_size": 3.9}}}, {"quantity": "the barrier to uniform reversal by the tetragonal structure, in meV per formula unit", "methods_and_checks": ["DFT, from structures that the learned potential PET-MAD proposed. Each semilocal functional has its own relaxations, and any other method is a single point on those of r²SCAN+rVV10. A barrier is its top over the starting state, so it leaves out the larger climb from any lower structure on the way. Barriers have no measured values. The nearest checks against measurements follow, for r²SCAN+rVV10. The steepest slope of a uniform reversal's energy against its polarisation, on the route where it's least, against the coercive fields along c of (111) HfO2 films with Ce, Y or Zr: 7.7 times as large on 5 values (mark 50%). This missed our marks. Films switch by nuclei and moving walls."], "members": [{"member": "Nb", "r²SCAN+rVV10": 35.2, "r²SCAN": 33.5, "PBEsol": 34.8, "LDA": 33.2, "HSE06": 33.7}, {"member": "Ta", "r²SCAN+rVV10": 38.2, "r²SCAN": 37.5, "PBEsol": 36.4, "LDA": 34.4, "HSE06": 37.4}, {"member": "V", "r²SCAN+rVV10": 19.9, "r²SCAN": 19.0, "PBEsol": 20.8, "LDA": 20.5, "HSE06": 18.8}], "agreement": {"margin": 2.0, "all methods": {"on_each_member's_sign": {"agree": 3, "disagree": 0}, "on_each_pair's_order": {"agree": 2, "disagree": 0, "too_close_to_tell": 1}}, "r²SCAN against r²SCAN+rVV10": {"on_each_member's_sign": {"agree": 3, "disagree": 0}, "on_each_pair's_order": {"agree": 3, "disagree": 0}, "mean_difference": -1.1, "mean_absolute_difference_as_percent_of_the_mean_size": 3.5, "mean_absolute_difference_in_changes_between_members_as_percent_of_their_mean_size": 5.5}, "PBEsol against r²SCAN+rVV10": {"on_each_member's_sign": {"agree": 3, "disagree": 0}, "on_each_pair's_order": {"agree": 2, "disagree": 0, "too_close_to_tell": 1}, "mean_difference": -0.433, "mean_absolute_difference_as_percent_of_the_mean_size": 3.3, "mean_absolute_difference_in_changes_between_members_as_percent_of_their_mean_size": 14.8}, "LDA against r²SCAN+rVV10": {"on_each_member's_sign": {"agree": 3, "disagree": 0}, "on_each_pair's_order": {"agree": 2, "disagree": 0, "too_close_to_tell": 1}, "mean_difference": -1.73, "mean_absolute_difference_as_percent_of_the_mean_size": 6.9, "mean_absolute_difference_in_changes_between_members_as_percent_of_their_mean_size": 24.0}, "HSE06 against r²SCAN+rVV10": {"on_each_member's_sign": {"agree": 3, "disagree": 0}, "on_each_pair's_order": {"agree": 3, "disagree": 0}, "mean_difference": -1.13, "mean_absolute_difference_as_percent_of_the_mean_size": 3.6, "mean_absolute_difference_in_changes_between_members_as_percent_of_their_mean_size": 3.8}}}, {"quantity": "the barrier to uniform reversal across the cation planes, in meV per formula unit", "methods_and_checks": ["DFT, from structures that the learned potential PET-MAD proposed. Each semilocal functional has its own relaxations, and any other method is a single point on those of r²SCAN+rVV10. A barrier is its top over the starting state, so it leaves out the larger climb from any lower structure on the way. Barriers have no measured values. The nearest checks against measurements follow, for r²SCAN+rVV10. The steepest slope of a uniform reversal's energy against its polarisation, on the route where it's least, against the coercive fields along c of (111) HfO2 films with Ce, Y or Zr: 7.7 times as large on 5 values (mark 50%). This missed our marks. Films switch by nuclei and moving walls."], "members": [{"member": "Nb", "r²SCAN+rVV10": 124.8, "r²SCAN": 137.3, "PBEsol": 128.9, "LDA": 126.1, "HSE06": 157.4}, {"member": "Ta", "r²SCAN+rVV10": 126.6, "r²SCAN": 139.0, "PBEsol": 130.7, "LDA": 127.8, "HSE06": 159.4}, {"member": "V", "r²SCAN+rVV10": 120.6, "r²SCAN": 136.2, "PBEsol": 123.2, "LDA": 115.9, "HSE06": 157.5}], "agreement": {"margin": 2.0, "all methods": {"on_each_member's_sign": {"agree": 3, "disagree": 0}, "on_each_pair's_order": {"agree": 0, "disagree": 0, "too_close_to_tell": 3}}, "r²SCAN against r²SCAN+rVV10": {"on_each_member's_sign": {"agree": 3, "disagree": 0}, "on_each_pair's_order": {"agree": 1, "disagree": 0, "too_close_to_tell": 2}, "mean_difference": 13.5, "mean_absolute_difference_as_percent_of_the_mean_size": 10.9, "mean_absolute_difference_in_changes_between_members_as_percent_of_their_mean_size": 53.3}, "PBEsol against r²SCAN+rVV10": {"on_each_member's_sign": {"agree": 3, "disagree": 0}, "on_each_pair's_order": {"agree": 2, "disagree": 0, "too_close_to_tell": 1}, "mean_difference": 3.6, "mean_absolute_difference_as_percent_of_the_mean_size": 2.9, "mean_absolute_difference_in_changes_between_members_as_percent_of_their_mean_size": 25.0}, "LDA against r²SCAN+rVV10": {"on_each_member's_sign": {"agree": 3, "disagree": 0}, "on_each_pair's_order": {"agree": 2, "disagree": 0, "too_close_to_tell": 1}, "mean_difference": -0.733, "mean_absolute_difference_as_percent_of_the_mean_size": 1.9, "mean_absolute_difference_in_changes_between_members_as_percent_of_their_mean_size": 100.0}, "HSE06 against r²SCAN+rVV10": {"on_each_member's_sign": {"agree": 3, "disagree": 0}, "on_each_pair's_order": {"agree": 0, "disagree": 0, "too_close_to_tell": 3}, "mean_difference": 34.1, "mean_absolute_difference_as_percent_of_the_mean_size": 27.5, "mean_absolute_difference_in_changes_between_members_as_percent_of_their_mean_size": 71.7}}}, {"quantity": "the barrier on the lowest free path found, in meV per formula unit", "methods_and_checks": ["DFT, from structures that the learned potential PET-MAD proposed. Each semilocal functional has its own relaxations, and any other method is a single point on those of r²SCAN+rVV10. A barrier is its top over the starting state, so it leaves out the larger climb from any lower structure on the way. On a free path the rows of atoms needn't reverse in step, so its barrier depends on the cell's size. The main method is r²SCAN+rVV10. The other methods have only the saddle that is highest in the main one. Barriers have no measured values. The nearest checks against measurements follow, for r²SCAN+rVV10. The steepest slope of a uniform reversal's energy against its polarisation, on the route where it's least, against the coercive fields along c of (111) HfO2 films with Ce, Y or Zr: 7.7 times as large on 5 values (mark 50%). This missed our marks. Films switch by nuclei and moving walls."], "members": [{"member": "Nb", "r²SCAN+rVV10": 30.2, "r²SCAN": 29.2, "PBEsol": 29.5, "LDA": 25.4, "HSE06": 29.3}, {"member": "Ta", "r²SCAN+rVV10": 31.9, "r²SCAN": 30.7, "PBEsol": 30.9, "LDA": 26.2, "HSE06": 31.7}, {"member": "V", "r²SCAN+rVV10": 12.8, "r²SCAN": 12.9, "PBEsol": 13.2, "LDA": 10.9, "HSE06": 12.5}], "agreement": {"margin": 2.0, "all methods": {"on_each_member's_sign": {"agree": 3, "disagree": 0}, "on_each_pair's_order": {"agree": 2, "disagree": 0, "too_close_to_tell": 1}}, "r²SCAN against r²SCAN+rVV10": {"on_each_member's_sign": {"agree": 3, "disagree": 0}, "on_each_pair's_order": {"agree": 2, "disagree": 0, "too_close_to_tell": 1}, "mean_difference": -0.7, "mean_absolute_difference_as_percent_of_the_mean_size": 3.1, "mean_absolute_difference_in_changes_between_members_as_percent_of_their_mean_size": 6.8}, "PBEsol against r²SCAN+rVV10": {"on_each_member's_sign": {"agree": 3, "disagree": 0}, "on_each_pair's_order": {"agree": 2, "disagree": 0, "too_close_to_tell": 1}, "mean_difference": -0.433, "mean_absolute_difference_as_percent_of_the_mean_size": 2.8, "mean_absolute_difference_in_changes_between_members_as_percent_of_their_mean_size": 7.3}, "LDA against r²SCAN+rVV10": {"on_each_member's_sign": {"agree": 3, "disagree": 0}, "on_each_pair's_order": {"agree": 2, "disagree": 0, "too_close_to_tell": 1}, "mean_difference": -4.13, "mean_absolute_difference_as_percent_of_the_mean_size": 16.6, "mean_absolute_difference_in_changes_between_members_as_percent_of_their_mean_size": 19.9}, "HSE06 against r²SCAN+rVV10": {"on_each_member's_sign": {"agree": 3, "disagree": 0}, "on_each_pair's_order": {"agree": 2, "disagree": 0, "too_close_to_tell": 1}, "mean_difference": -0.467, "mean_absolute_difference_as_percent_of_the_mean_size": 1.9, "mean_absolute_difference_in_changes_between_members_as_percent_of_their_mean_size": 3.7}}}, {"quantity": "the polarisation that reverses by the tetragonal structure, in μC/cm²", "methods_and_checks": ["DFT, from structures that the learned potential PET-MAD proposed. Each semilocal functional has its own relaxations, and any other method is a single point on those of r²SCAN+rVV10. The nearest checks against measurements follow, for r²SCAN+rVV10. The polarisation by the tetragonal route, against spontaneous ones inferred from Y-doped HfO2 films: 12% off on 3 values (mark 20%). This met our marks. That polarisation, against √3 times the remanent one of (111) HfO2 films with Ce, Y or Zr: 2.1 times as large on 5 values (mark 20%); the changes are 46% off; 2 of 2 go the right way. This missed our marks. A remanent value counts only the part of a film that is polar and switches."], "members": [{"member": "Nb", "r²SCAN+rVV10": 52.6, "r²SCAN": 50.3, "PBEsol": 53.3, "LDA": 55.5}, {"member": "Ta", "r²SCAN+rVV10": 52.5, "r²SCAN": 50.3, "PBEsol": 53.2, "LDA": 55.4}, {"member": "V", "r²SCAN+rVV10": 47.3, "r²SCAN": 44.5, "PBEsol": 48.3, "LDA": 51.4}], "agreement": {"margin": 0.3, "all methods": {"on_each_member's_sign": {"agree": 3, "disagree": 0}, "on_each_pair's_order": {"agree": 2, "disagree": 0, "too_close_to_tell": 1}}, "r²SCAN against r²SCAN+rVV10": {"on_each_member's_sign": {"agree": 3, "disagree": 0}, "on_each_pair's_order": {"agree": 2, "disagree": 0, "too_close_to_tell": 1}, "mean_difference": -2.43, "mean_absolute_difference_as_percent_of_the_mean_size": 4.8, "mean_absolute_difference_in_changes_between_members_as_percent_of_their_mean_size": 11.3}, "PBEsol against r²SCAN+rVV10": {"on_each_member's_sign": {"agree": 3, "disagree": 0}, "on_each_pair's_order": {"agree": 2, "disagree": 0, "too_close_to_tell": 1}, "mean_difference": 0.8, "mean_absolute_difference_as_percent_of_the_mean_size": 1.6, "mean_absolute_difference_in_changes_between_members_as_percent_of_their_mean_size": 5.7}, "LDA against r²SCAN+rVV10": {"on_each_member's_sign": {"agree": 3, "disagree": 0}, "on_each_pair's_order": {"agree": 2, "disagree": 0, "too_close_to_tell": 1}, "mean_difference": 3.3, "mean_absolute_difference_as_percent_of_the_mean_size": 6.5, "mean_absolute_difference_in_changes_between_members_as_percent_of_their_mean_size": 22.6}}}, {"quantity": "the polarisation that reverses across the cation planes, in μC/cm²", "methods_and_checks": ["DFT, from structures that the learned potential PET-MAD proposed. Each semilocal functional has its own relaxations, and any other method is a single point on those of r²SCAN+rVV10. The nearest checks against measurements follow, for r²SCAN+rVV10. The polarisation by the tetragonal route, against spontaneous ones inferred from Y-doped HfO2 films: 12% off on 3 values (mark 20%). This met our marks. That polarisation, against √3 times the remanent one of (111) HfO2 films with Ce, Y or Zr: 2.1 times as large on 5 values (mark 20%); the changes are 46% off; 2 of 2 go the right way. This missed our marks. A remanent value counts only the part of a film that is polar and switches."], "members": [{"member": "Nb", "r²SCAN+rVV10": 66.8, "r²SCAN": 68.5, "PBEsol": 66.7, "LDA": 66.4}, {"member": "Ta", "r²SCAN+rVV10": 66.9, "r²SCAN": 68.4, "PBEsol": 66.8, "LDA": 66.5}, {"member": "V", "r²SCAN+rVV10": 71.7, "r²SCAN": 73.7, "PBEsol": 71.3, "LDA": 70.2}], "agreement": {"margin": 0.3, "all methods": {"on_each_member's_sign": {"agree": 3, "disagree": 0}, "on_each_pair's_order": {"agree": 2, "disagree": 0, "too_close_to_tell": 1}}, "r²SCAN against r²SCAN+rVV10": {"on_each_member's_sign": {"agree": 3, "disagree": 0}, "on_each_pair's_order": {"agree": 2, "disagree": 0, "too_close_to_tell": 1}, "mean_difference": 1.73, "mean_absolute_difference_as_percent_of_the_mean_size": 2.5, "mean_absolute_difference_in_changes_between_members_as_percent_of_their_mean_size": 10.2}, "PBEsol against r²SCAN+rVV10": {"on_each_member's_sign": {"agree": 3, "disagree": 0}, "on_each_pair's_order": {"agree": 2, "disagree": 0, "too_close_to_tell": 1}, "mean_difference": -0.2, "mean_absolute_difference_as_percent_of_the_mean_size": 0.3, "mean_absolute_difference_in_changes_between_members_as_percent_of_their_mean_size": 6.1}, "LDA against r²SCAN+rVV10": {"on_each_member's_sign": {"agree": 3, "disagree": 0}, "on_each_pair's_order": {"agree": 2, "disagree": 0, "too_close_to_tell": 1}, "mean_difference": -0.767, "mean_absolute_difference_as_percent_of_the_mean_size": 1.1, "mean_absolute_difference_in_changes_between_members_as_percent_of_their_mean_size": 22.4}}}]}